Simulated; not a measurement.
{"formula": "ThRh2Si2", "space_group": "I4/mmm", "property": "electric field gradients and quadrupole couplings", "method": {"name": "r²SCAN", "program": "dft", "known_error": "In our tests on 74 crystals, 83 quadrupole couplings of various elements lay typically 10% from the measured ones, and within 25% four times in five, though small ones can be far off."}, "notes": ["The gradients are for atoms at rest. Vzz is the tensor's principal value of largest size. A coupling is the size of eQVzz/h, for the isotope's tabulated quadrupole moment Q (Stone, IAEA, INDC(NDS)-0833, 2021).", "Spin–orbit coupling is left out, which can move the gradients at and beside Th. In our tests it moved some heavy elements' by next to nothing, and Bi's in Bi₂Se₃ by over half.", "We haven't compared a gradient at Th with measurement, so the known error doesn't cover it."], "caution": "Some of these results are doubtful; see the notes after them.", "values": {"sites": {"Th": {"Vzz_1e21_V_per_m2": -11.6, "asymmetry": 0.0, "Vzz_axis": "along c", "isotope": "229Th", "quadrupole_coupling_size_MHz": 869, "highest_NQR_line_MHz": 261}, "Rh": {"Vzz_1e21_V_per_m2": -2.87, "asymmetry": 0.0}, "Si": {"Vzz_1e21_V_per_m2": 1.48, "asymmetry": 0.0}}}, "structure": {"cell": {"a": 4.107, "c": 10.109}, "sites": [["Th", "2a", 0, 0, 0], ["Rh", "4d", 0, 0.5, 0.25], ["Si", "4e", 0, 0, 0.3779]], "relaxed_in": "r²SCAN", "starting_structure": "a calculated one from the Materials Project"}, "ground_state": {"method": "r²SCAN", "program": "dft", "energy_above_hull_meV_per_atom": 0, "magnetic_order": "none"}, "notes_on_the_results": {"notes": ["At Rh and Si, a coarser mesh of k-points may change the gradient by up to a quarter, or by 0.04 × 10²¹ V/m² where it is small."]}, "run_times": {"this_property": ["r²SCAN single point with electric field gradients, 2 runs (5 atoms): 12 s (2,304 k-points) and 19 s (4,608 k-points) on 4 vCPUs (AMD EPYC)."]}}